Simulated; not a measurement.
{"step": "CH3C(O)2CHC(CH3)O* → acac* + O*", "abbreviations": {"acac": "acetylacetonate, C5H7O2"}, "face": "Ru(10-11)", "about": "Part of a network of reactions for the thermal atomic layer deposition of Ru on itself. The slab was cut from the crystal at rev-vdW-DF2's lattice (a = 2.711, c = 4.276 Å), and is 6.5 Å thick, with its lowest 50% of atoms held. In rev-vdW-DF2 its surface energy is 10% above that of the lowest face that was tried, (0001). In rev-vdW-DF2's tests of this slab with Cl, CO and an adatom, a finer k-mesh than the energies' moved an energy of adsorption by up to 0.02 eV (1.0%), a wider cell (where the site was the same) by 0.008 eV (0.4%), and more held layers by 0.09 eV (4.8%), where the percentages are of those energies' mean size.", "method": "Plane-wave PAW DFT in our DFT code. rev-vdW-DF2 made the structures and vibrations, from starts that learned potentials proposed, and r²SCAN+rVV10, optB88-vdW and RPBE are single points on those structures. optB88-vdW is close kin to rev-vdW-DF2, so their agreement shows little, and RPBE has no dispersion, so it binds large fragments too weakly. A star marks what is adsorbed. Each fragment is alone in its cell on a clean face, where a film that grows is crowded and rough. Energies are electronic, with no zero-point energy unless they say so. The slab is Ru56, with its lowest 28 atoms held, in a cell of 0.93 nm² by 25 Å, with a dipole correction. Its k-mesh is 2×2 shifted for structures and 3×3 for energies, which are extrapolated from a Gaussian smearing of 0.2 eV. Each energy had a search for lower electronic states. rev-vdW-DF2's also tested for a magnet, and the other methods have spin only where it found one. Wavenumbers are with the slab held still, so by the reduced mass the stretch of a bond to one of its atoms is too low, by up to about half where that atom is much the lighter. Reactants and products are each at their lowest found, and apart, from runs that aren't among those timed here. Atoms count as bonded within 1.22 times the sum of their covalent radii plus 0.1 Å, and hollows of different stacking aren't told apart.", "search": "The learned potential PET-MAD began 18 scans and 40 guesses with the bonds half made, and refined the lowest, which it also tried at 24 other places. Another learned potential climbed from 32 copies of the lowest tops. DFT tried 3 of the lowest paths, and a lower one may exist. Moves between sites and conformers are taken to be faster than the step. One calculator jumped between all these structures, which is the likely cause of any warning on its trajectory's energy.", "known_errors": ["Against 15 barriers of small molecules on Ru, Rh, Ir and NiAl, derived from measurements (three are those of functionals that match molecular beams, one of them RPBE), the mean absolute error was 0.41 eV (46% of the mean size) in rev-vdW-DF2, 0.50 (55%) in r²SCAN+rVV10, 0.35 (39%) in optB88-vdW and 0.16 (18%) in RPBE. On average rev-vdW-DF2 put the 7 from the gas 0.56 eV (77%) too low, the 5 splittings on the surface 0.29 eV (31%) too low and the 3 recombinations 0.28 eV (22%) too high. In rev-vdW-DF2, 29 differences between them of over 0.2 eV (0.87 on average) were 58% off, and 86% had the right sign. So rev-vdW-DF2 missed our pass mark (0.2 eV and 25%, with differences under 50% off and 85% right in sign). RPBE met it. Trends between faces are barely tested. No measured case had a halogen, a precursor or a large ligand, or was on Mo or a silicide.", "A random 162 steps were searched again on PET-MAD alone, about three times as hard and from another seed. In rev-vdW-DF2 its top was over 0.1 eV lower (about 14% of a typical barrier) in 24, and that much higher in 11. Only 10 of the lower ones were converged saddles that lead to the products, and those were at most 0.5 eV lower.", "As a test of the program alone, VASP made r²SCAN+rVV10 single points on the same structures for 1099 steps of smaller fragments without spin. Its barriers differed from our DFT code's by a mean 0.004 eV (0.6% of their mean size), and by at most 0.03."], "outcome": "The top is a saddle that was converged on DFT's forces, with a negative curvature along its mode. DFT relaxations from its two sides gave the structures before and after it. Those could stop at 0.05 eV/Å, so either may be a shelf and no true minimum.", "top_above_the_reactants_eV": {"rev-vdW-DF2": 0.28, "r²SCAN+rVV10": 0.38, "optB88-vdW": 0.24, "RPBE": 0.18, "range": "0.20 eV, 74% of their mean size (0.14 eV without RPBE)"}, "reaction_energy_eV": {"rev-vdW-DF2": -1.02, "r²SCAN+rVV10": -1.06, "optB88-vdW": -0.92, "RPBE": -0.9, "range": "0.16 eV, 16% of their mean size (0.14 eV without RPBE)", "signs": "agree"}, "rates": {"about": "By transition-state theory, at kT/h over the highest in free energy of the top and the two sides, with no tunnelling, diffusion or count of equivalent paths. Where two fragments meet, a constant is per site, and is to be multiplied by both coverages. The adsorbate's atoms vibrate harmonically on a rigid slab, with imaginary modes and those under 50 cm⁻¹ raised to that, which understates the entropy of what is loosely bound.", "°C": [200, 300, 400], "forward": {"rev-vdW-DF2_zero_point_change_to_the_top_eV": -0.05, "rev-vdW-DF2_prefactor_over_the_top_at_300_°C_per_s": "1.9e+13", "log10_rate_constant_per_s": {"rev-vdW-DF2": [10.8, 11.3, 11.6], "r²SCAN+rVV10": [9.7, 10.4, 10.9], "optB88-vdW": [11.2, 11.6, 11.9], "RPBE": [11.8, 12.1, 12.3], "range": [2.1, 1.7, 1.4], "range_without_RPBE": [1.5, 1.2, 1.0]}}, "backward": {"rev-vdW-DF2_zero_point_change_to_the_top_eV": 0.03, "rev-vdW-DF2_prefactor_over_the_top_at_300_°C_per_s": "1.3e+13", "log10_rate_constant_per_s": {"rev-vdW-DF2": [-1.1, 1.4, 3.2], "r²SCAN+rVV10": [-2.6, 0.2, 2.1], "optB88-vdW": [0.4, 2.7, 4.2], "RPBE": [1.2, 3.3, 4.8], "range": [3.8, 3.1, 2.7], "range_without_RPBE": [3.0, 2.5, 2.1]}}}, "in_rev-vdW-DF2": {"apart": {"CH3C(O)2CHC(CH3)O*": "C to 1 Ru (×2); O to 2 Ru (×3)", "acac*": "C to 1 Ru (×3); H to 1 Ru; C to 2 Ru; O to 2 Ru (×2)", "O*": "O to 3 Ru"}, "along_the_path": {"before": {"eV_against_the_top_on_the_structures_mesh": -0.23, "parting_C9–O15_Å": 1.47, "bonded": "C to 1 Ru (×2); O to 2 Ru (×2); O to 1 Ru"}, "top": {"eV_against_the_top_on_the_structures_mesh": 0.0, "parting_C9–O15_Å": 1.94, "bonded": "C to 1 Ru (×2); O to 2 Ru (×2); O to 1 Ru"}, "after": {"eV_against_the_top_on_the_structures_mesh": -0.17, "parting_C9–O15_Å": 2.74, "bonded": "C to 1 Ru (×2); O to 2 Ru (×2); O to 1 Ru"}}, "at_the_top": {"bonds_to_the_slab_Å": {"C5–Ru(s)": [2.17], "O6–Ru(s)": [2.11, 2.15], "C7–Ru(s)": [2.15], "O14–Ru(s)": [2.01], "O15–Ru(s)": [1.97, 1.98]}, "own_bonds_Å": {"C1–C5": 1.51, "C5–O6": 1.37, "C5–C7": 1.48, "C7–C9": 1.5, "C9–C10": 1.51, "C9–O14": 1.3}, "bader_charge_e": -1.51, "bader_charges_e": {"C1": 0.03, "C5": 0.44, "O6": -0.99, "C7": -0.15, "C9": 0.84, "C10": 0.04, "O14": -1.08, "O15": -0.83}, "work_function_eV": {"clean": 5.2, "with_it": 4.45}, "d_band_centre_of_the_bonded_atoms_when_clean_eV": -1.38, "largest_move_of_a_slab_atom_Å": 0.14, "wavenumbers_cm-1": "274i 115 124 142 145 180 203 258 273 301 312 333 363 395 427 476 506 553 567 609 745 808 876 960 967 987 1006 1149 1174 1208 1281 1305 1339 1346 1413 1414 1429 1442 2859 2915 2948 2999 3029 3035 3086", "structure_Å": "C1 0.00 0.00 3.08; H2 1.06 0.26 2.96; H3 -0.14 -0.43 4.08; H4 -0.59 0.92 3.00; C5 -0.40 -1.00 2.02; O6 0.63 -1.83 1.66; C7 -1.75 -1.57 1.84; H8 -1.76 -2.64 2.13; C9 -3.00 -0.95 2.40; C10 -3.08 -0.36 3.78; H11 -2.80 -1.13 4.52; H12 -2.42 0.50 3.90; H13 -4.12 -0.05 3.97; O14 -4.11 -1.52 2.03; O15 -3.03 0.70 1.39; Ru(s) 0.42 -0.43 0.09; Ru(s) 0.38 -3.22 0.04; Ru(s) -1.88 -1.82 -0.29; Ru(s) -4.52 -1.90 0.09; Ru(s) -1.89 0.91 -0.22; Ru(s) -4.53 0.95 0.12"}}, "run_times": ["a search for a fragment's poses with the learned potential PET-MAD (71 atoms): 432 s on 16 vCPUs (AMD EPYC).", "a search for a step's saddles with the learned potential PET-MAD (71 atoms): 796 s on 16 vCPUs (Intel Xeon).", "rev-vdW-DF2 search for a saddle and its ends in our DFT code, with the learned potential PET-MAD choosing the steps (71 atoms): 1,183 s on 16 vCPUs (AMD EPYC).", "rev-vdW-DF2 relaxation of a slab in our DFT code (56 atoms): 27 s on 16 vCPUs (AMD EPYC).", "rev-vdW-DF2 single point on a slab in our DFT code, with a search for lower electronic states, 3 runs (56 to 71 atoms): 19 to 386 s each on 16 vCPUs (AMD EPYC).", "r²SCAN+rVV10 single point on a slab in our DFT code, with a search for lower electronic states, 2 runs (56 to 71 atoms): 107 to 159 s each on 16 vCPUs (AMD EPYC).", "optB88-vdW single point on a slab in our DFT code, with a search for lower electronic states, 2 runs (56 to 71 atoms): 54 to 68 s each on 16 vCPUs (AMD EPYC, Intel Xeon).", "RPBE single point on a slab in our DFT code, with a search for lower electronic states, 2 runs (56 to 71 atoms): 29 to 34 s each on 16 vCPUs (AMD EPYC).", "searches for saddles and their ends with a learned potential, and not DFT (71 atoms): 17 s on one shared H100.", "rev-vdW-DF2 force constants of an adsorbate by finite differences in our DFT code, 3 runs (71 atoms): 330 to 3,228 s each on 16 vCPUs (AMD EPYC, Intel Xeon)."]}